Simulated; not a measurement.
{"formula": "Y3Ag2Al", "space_group": "P4/mmm", "property": "relaxed structure and formation energy", "method": {"name": "r²SCAN", "program": "dft", "known_error": "On alloys and other crystals with few anions or none in our tests, it missed measured formation enthalpies by 0.05 eV per atom and volumes by 1.5% on average. Its competing phases and elements may have used any of our builds. Put on one zero, their energies agreed within 0.13 meV per atom in nine of ten, but about one magnetic run in fifty ended in another state."}, "notes": ["A learned potential took the relaxation's first steps, and DFT finished it. No distortion of lower symmetry was looked for, except any that an order of spins or orbitals brings, so the crystal may be unstable against one.", "The hull is built from a list of measured and predicted phases of these elements, in the same method. Most of those were relaxed by a learned potential and then loosely by DFT, which in a few left the potential's cell as it was.", "In our tests the cohesive energies of 22 transition metals missed by 0.4 eV per atom on average, and a compound carries its elements' errors in proportion.", "The states at the Fermi level are averaged over about 0.1 eV.", "A label such as Y1 counts that element's sites, in the structure's order.", "The formation energy is relative to hcp Y (ferromagnetic in r²SCAN, unlike the real metal; the moments lower that metal by about 40 meV per Y atom), fcc Ag and fcc Al."], "caution": "Some of these results are doubtful; see the notes after them.", "structure": {"cell": {"a": 3.599, "c": 10.995}, "sites": [["Y", "1a", 0, 0, 0], ["Y", "2g", 0, 0, 0.3338], ["Ag", "2h", 0.5, 0.5, 0.1708], ["Al", "1d", 0.5, 0.5, 0.5]], "relaxed_in": "r²SCAN", "before_relaxation": {"source": "a calculated one from the Open Quantum Materials Database", "space_group": "P4/mmm", "cell": {"a": 3.596, "c": 11.038}, "sites": [["Y", "1a", 0, 0, 0], ["Y", "2g", 0, 0, 0.335], ["Ag", "2h", 0.5, 0.5, 0.1701], ["Al", "1d", 0.5, 0.5, 0.5]]}}, "values": {"formation_energy_eV_per_atom": -0.373, "energy_above_hull_meV_per_atom": 2, "cohesive_energy_eV_per_atom": 3.99, "band_gap_eV": 0.0, "states_at_fermi_level_per_eV_per_atom": 0.51, "unenhanced_sommerfeld_coefficient_mJ_per_K2_per_mol_of_atoms": 1.19, "density_g_per_cm3": 5.94, "volume_Å3_per_atom": 23.74, "magnetic_order": "none", "dimensions_of_bonding": 3, "is_polar": false, "nearest_neighbours_Å": {"Y–Ag": 3.11, "Y–Al": 3.13}, "neighbours": {"Y1": "8 Ag at 3.16 Å and 6 Y (4 at 3.60 and 2 at 3.67 Å)", "Y2": "4 Ag at 3.11 Å, 4 Al at 3.13 Å and 6 Y (4 at 3.60, 1 at 3.65 and 1 at 3.67 Å)", "Ag": "8 Y (4 at 3.11 and 4 at 3.16 Å) and 4 Ag at 3.60 Å", "Al": "8 Y at 3.13 Å"}, "shortest_distances_of_other_pairs_Å": {"Al–Al": 3.6, "Ag–Al": 3.62}, "lowest_mixture_of_other_formulas": [{"formula": "YAg", "space_group": "Pm-3m", "share_of_atoms": 0.667, "formation_energy_eV_per_atom": -0.323, "structure_is_from": "the Materials Project"}, {"formula": "YAl", "space_group": "Pbcm", "share_of_atoms": 0.333, "formation_energy_eV_per_atom": -0.479, "structure_is_by_analogy": true}], "energy_above_that_mixture_meV_per_atom": 2}, "notes_on_the_results": {"notes": ["Another structure of this formula, one built by analogy with a form of Y₃Ag₂Ga, in space group P-3m1, lies 4 meV per atom above the crystal, which counts as a tie, and has nearly the same volume.", "The relaxed crystal is itself among the listed phases, one from OQMD.", "No lower state came from starting with parallel spins."]}, "run_times": {"relaxation_and_ground_state": ["The learned potential PET-MAD, first guess at the structure, which DFT may not use (6 atoms): 12 s on 4 vCPUs (AMD EPYC).", "r²SCAN single point, 5 runs (6 atoms): from 4 s (256 k-points, light settings) to 13 s (256 k-points, spin-polarised, light settings) on 4 vCPUs, summing to 47 s.", "r²SCAN relaxation (6 atoms, 256 k-points, 5 steps): 10 s on 4 vCPUs (AMD EPYC).", "r²SCAN relaxation (6 atoms, 588 k-points, 4 steps): 8 s on 16 vCPUs (AMD EPYC).", "r²SCAN single point with band energies (6 atoms, 324 k-points, bands at 156 k-points): 12 s on 4 vCPUs (Intel Xeon).", "Together these used 7.5 vCPU-minutes."]}}